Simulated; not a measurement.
{"formula": "IrPtGa4", "space_group": "I4_1/amd", "property": "Bader charges", "method": {"name": "r²SCAN, with Bader's analysis of the density", "program": "our DFT code", "known_error": "In our tests on over 100 crystals, our DFT code's and VASP's mean charges of an element differed by 0.01 e in the median, and by about 0.3 e at most, in perchlorates, where our DFT code's match a calculation with all the electrons."}, "notes": ["A Bader charge is not an oxidation state: in a salt it's usually smaller, and in an alloy it also counts how the atoms share the space.", "Our own script averages the atoms' charges, and gives any maximum of the density on a bond between two like atoms of a non-metal or metalloid to those atoms.", "Electrons between the atoms, as in an electride, count as an atom's unless the density has a maximum there.", "The values leave out spin–orbit coupling."], "structure": {"origin_choice": 2, "cell": {"a": 5.909, "c": 11.828}, "sites": [["Ir", "4a", 0, 0.75, 0.125], ["Pt", "4b", 0, 0.25, 0.375], ["Ga", "16f", 0.2431, 0, 0]], "relaxed_in": "r²SCAN", "starting_structure": "a calculated one from the Alexandria database"}, "values": {"mean_charges_e": {"Ir": -1.42, "Pt": -1.35, "Ga": 0.69}, "mean_basin_volumes_Å3": {"Ir": 23.5, "Pt": 23.9, "Ga": 13.9}}, "ground_state": {"method": "r²SCAN", "program": "our DFT code", "energy_above_hull_meV_per_atom": 35, "magnetic_order": "none"}, "notes_on_the_results": {"notes": ["The remaining notes are on the crystal's structure and ground state.", "The crystal's relaxation began in space group Fddd with 12 atoms in the primitive cell, and ended within 0.03 Å of the higher symmetry of space group I4_1/amd."]}, "run_times": {"this_property": ["Our DFT code, r²SCAN single point with Bader charges (12 atoms, 432 k-points): 56 s on 4 vCPUs (AMD EPYC)."]}}